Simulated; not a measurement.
{"formula": "Cs2Tl3Br5", "space_group": "C2/m", "property": "refractive index and optical absorption", "method": {"name": "r²SCAN+rVV10 by independent particles, moved to HSE06's gap, without excitons, local fields, phonons or spin–orbit coupling", "program": "dft", "known_error": "In our tests on 54 crystals with direct gaps over 1.2 eV, it missed the refractive index measured below the gap by 3% on average, while Abbe numbers were about a quarter too high, and absorption near the edge was often only half the measured."}, "notes": ["If p, d or f levels of Tl form a band edge, spin–orbit coupling mixes them, which can brighten a weak or forbidden transition, though not one that parity forbids, and can shrink the spread between polarisations.", "The onsets share the error of HSE06's gap. In our tests on ten halides of Tl or Pb, HSE06 without spin–orbit coupling missed the measured gap by 0.3 eV on average, either way.", "In our tests on five halides of Tl or Pb, HSE06's gap with the coupling was 0.4 to 1.0 eV narrower than the measured one.", "Coordinates of k are in the reciprocal axes of the conventional cell.", "The remaining notes are on the crystal's structure and ground state.", "Without spin–orbit coupling, the gap in r²SCAN+rVV10 of a halide of Tl or Pb is typically about 10% too narrow.", "With spin–orbit coupling a gap in r²SCAN+rVV10 is usually too narrow, so it needn't be nearer the real one than the gap without."], "caution": "Some of these results are doubtful; see the notes after them.", "values": {"refractive_index_at_long_wavelengths": 1.92, "electronic_permittivity": 3.7, "refractive_index_at_589_nm": 1.99, "refractive_index_at_589_nm_by_polarisation": {"along b": 1.93, "perpendicular to the ab plane": 2.01, "along a": 2.03}, "birefringence_at_long_wavelengths": 0.082, "birefringence_at_589_nm": 0.098, "abbe_number": 18, "onset_of_direct_absorption_at_1_per_μm_eV": 3.68, "onset_above_band_gap_eV": 0.15, "onset_of_direct_absorption_at_10_per_μm_eV": 4.29, "direct_absorption_at_589_nm_per_μm": 0, "efficiency_of_an_ideal_solar_cell_0.5_μm_thick_by_direct_absorption_percent": 0.6}, "structure": {"cell": {"a": 17.483, "b": 4.639, "c": 12.357, "beta": 126.57}, "sites": [["Cs", "4i", 0.1669, 0, 0.7655], ["Tl", "2a", 0, 0, 0], ["Tl", "4i", 0.387, 0, 0.6304], ["Br", "2d", 0, 0.5, 0.5], ["Br", "4i", 0.2061, 0, 0.304], ["Br", "4i", 0.4041, 0, 0.08]], "relaxed_in": "r²SCAN+rVV10", "starting_structure": "a calculated one from the Alexandria database"}, "ground_state": {"method": "r²SCAN+rVV10", "program": "dft", "energy_above_hull_meV_per_atom": 53, "magnetic_order": "none"}, "notes_on_the_results": {"notes": ["Every transition is moved up by 0.56 eV, which makes the least direct gap 3.58 eV, as in HSE06. The band gap in HSE06 is 3.53 eV, and without phonons nothing is absorbed between the two.", "The transition across r²SCAN+rVV10's least direct gap, at the zone-boundary point k = (0.5, 0.5, 0), is weak: its Kane energy 2|p|²/m is 0.23 eV, as a mean over polarisations. The first transition at that point whose mean Kane energy is 1 eV or more lies 1.10 eV higher.", "Some polarisation reaches 1 per μm at 3.61 eV, and at 4.11 eV all of them do, a spread of 0.50 eV. The first polarisation lies along b and the last at 13° from a, 90° apart.", "Up to 11 eV, the mean ε₂, smoothed by 0.1 eV, has a peak of 6.1 at 5.9 eV.", "Spin–orbit coupling, which is left out, narrows the least direct gap by 0.17 eV, and may move the onsets by as much."]}, "run_times": {"this_property": ["HSE06 single point with band energies (10 atoms, 24 k-points, bands at 2 k-points): 15 s on 16 vCPUs (AMD EPYC).", "r²SCAN+rVV10 single point with independent-particle optics (10 atoms, 48 k-points, 12-point k-mesh for the optics, 114 bands, k·p interpolation between the k-points): 63 s on 4 vCPUs (Intel Xeon).", "r²SCAN+rVV10 single point with independent-particle optics (10 atoms, 48 k-points, 1 k-point for the optics, 27 empty bands): 40 s on 4 vCPUs (Intel Xeon).", "Together these used 11 vCPU-minutes."]}}